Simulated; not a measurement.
{"formula": "Bi2Se3", "space_group": "R-3m", "property": "barrier to an ion's migration", "of": {"ion": "Se", "charge": -2, "mechanism": "vacancy", "path": "the easiest that leads in all three directions"}, "method": {"name": "r²SCAN+rVV10 in a supercell, on paths from nudged elastic bands in the learned potential PET-MAD", "program": "The DFT code, with UPET 0.3.1 and ASE 3.30 for the paths", "known_error": "For doubly charged ions in crystals without moments we have compared only four barriers with measurements, which plain r²SCAN missed by 0.1 to 0.3 eV, three of them too low."}, "notes": ["The barrier is the least energy, above the lowest form of one isolated vacancy, at which the hops that were found join into one network in three directions. The energy to make the vacancy, its binding to other defects, and zero-point motion are left out.", "The potential's own values and the size corrections come from structures that the learned potential PET-MAD relaxed and DFT didn't. The potential was trained on r²SCAN, and has no notion of charge.", "Each energy has its own size correction, for the strain between the defect and its periodic copies, which the potential finds in a cell of 320 atoms. By a sum over point charges, the charge's interaction with its copies makes the barrier too high by about 0.5 eV divided by the static permittivity, which wasn't calculated.", "An element's sites are numbered in the order in which the structure lists them.", "Fixed settings of the search for hops, unless a run says otherwise: BFGS relaxes the defect's forms to 0.015 eV/Å or for 150 steps, whichever comes first. A band starts with 5 to 9 images between its ends, and has springs of 1 eV/Å² and the improved tangent. FIRE moves it to 0.3 eV/Å or for 25 steps, and then, with its top image climbing and looser limits for the others, to 0.04 eV/Å or for 80 steps. A band that passes a resting place is split there. A top image that hasn't settled is then moved on its own, by BFGS. A hop is given up if its ends relax to other places, if over 0.12 eV/Å is left on its top image, or if an atom jumps over 2.2 Å between images. In a larger cell BFGS relaxes each form and saddle to 0.01 eV/Å or for 110 steps, with a saddle kept from moving along its band. Any band still running 120 minutes into the search is stopped, and so is any relaxation at 180 minutes.", "Fixed settings of DFT's correction of a hop: it takes up to 10 quasi-Newton steps, which start from the potential's force constants and move no atom over 0.2 Å. They end once the next is predicted to change the energy by under 0.02 eV, or 0.06 after the last that is allowed, and that change is added. A saddle whose first forces reach 0.15 eV/Å (rms) is also tested by a step off it, if any step is left.", "The values leave out spin–orbit coupling.", "The remaining notes are on the crystal's structure and ground state.", "Without spin–orbit coupling, the gap in r²SCAN+rVV10 of a compound of Pb, Bi or Po can be far wider than the real one, as it is in PbTe and Bi₂Te₃.", "With spin–orbit coupling a gap in r²SCAN+rVV10 is usually too narrow, so it needn't be nearer the real one than the gap without."], "caution": "Some of these results are doubtful; see the notes after them.", "values": {"barrier_in_all_three_directions_eV": 1.52, "hops_calculated_in_DFT": [{"between": "Se2 and Se1", "length_Å": 4.23, "saddle_above_the_lowest_form_eV": 1.52}], "energy_above_the_lowest_form_eV": {"Se2": 0.0, "Se1": 0.41}, "neighbours_of_the_moving_ion": {"at_the_limiting_saddle": "2 Bi at 2.69 Å, 2 more Bi at 3.31 to 3.49 Å and 4 Se at 3.51 to 4.03 Å", "nearest_other_atom_there": "Bi at 3.75 Å", "nearest_Bi_there_had_they_not_moved": "2.12 Å", "nearest_Bi_when_it_is_on_its_lattice_site": "6 at 3.08 Å"}, "size_correction_in_the_barrier_eV": -0.01, "by_the_learned_potential_alone": {"barrier_in_all_three_directions_eV": 1.73, "energies_along_the_limiting_hop_without_size_correction_eV": [0.0, 0.25, 0.78, 1.43, 1.73, 1.61, 1.2, 0.57, 0.24], "limiting_hop_bows_by_Å": 0.3}}, "structure": {"cell": {"a": 4.144, "c": 29.347}, "sites": [["Bi", "6c", 0, 0, 0.3992], ["Se", "3a", 0, 0, 0], ["Se", "6c", 0, 0, 0.2145]], "relaxed_in": "r²SCAN+rVV10", "starting_structure": "a measured one from the Crystallography Open Database"}, "ground_state": {"method": "r²SCAN+rVV10", "program": "dft", "energy_above_hull_meV_per_atom": 0, "magnetic_order": "none"}, "notes_on_the_results": {"notes": ["The supercell has 80 atoms and repeats every 13.7 Å, with the crystal's lattice held. The vacancy is made by removing Se²⁻, against a uniform background charge, so no polaron goes with it.", "As the potential relaxes it, without DFT, the vacancy is lowest at Se2. It is 0.30 eV higher at Se1.", "The path also needs 1 other kind of hop, with a lower saddle, which this calculation left to the potential.", "On the potential's vacancy and saddle, r²SCAN+rVV10 found forces of 0.09 eV/Å (rms). Relaxing them in r²SCAN+rVV10 moved atoms by up to 0.12 Å. That took 1 step for the vacancy and 1 step for the saddle.", "The easiest path, which crosses the crystal in the ab plane, takes 1.12 eV, by a calculation that rests partly on structures which only the potential relaxed.", "To the potential this lattice is squeezed, with a mean pressure of 0.8 GPa, which can shift its own values.", "In the supercell the potential has 1.13 eV for the saddle that limits its own easiest path, and on the same structures, with no atom moved, a second potential, PET-OMat, has 1.19 eV.", "The search follows a limited number of forms and hops, and can miss a lower path. Of 6 candidate hops, all were followed to a saddle."]}, "run_times": {"this_property": ["The learned potential PET-MAD, relaxations and nudged elastic bands for a vacancy's hops (79 atoms, at least 6 paths, minima and saddles relaxed again with 319 atoms): 7.0 min on 16 vCPUs (Intel Xeon).", "The learned potential PET-MAD, finite-difference Hessian to precondition DFT's steps, 3 runs (79 atoms): 77 to 93 s each on 4 vCPUs (AMD EPYC), summing to 4.3 min.", "r²SCAN+rVV10 single point, 6 runs (79 atoms, 4 k-points, charged cell): 59 s to 3.5 min each on 16 vCPUs, summing to 10 min.", "Together these used 4.9 vCPU-hours."]}}